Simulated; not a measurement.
{"formula": "ZnS", "space_group": "F-43m", "property": "a dopant's or impurity's charge states, levels and formation energy", "of": {"defect": "C on Zn's site"}, "series": ["Guests on Zn's site in ZnS (F-43m)", "C on Zn's site in different crystals"], "results": {"r²SCAN": {"method": {"name": "r²SCAN supercell at one k-point, searched from several starting structures in PBEsol, corrected for its size, and set against HSE06's band edges, with the energies of the states that are stable or nearly so from a larger supercell of 128 atoms", "program": "VASP 6.6.1 for the supercells and the alignment of the band edges, and our DFT code for the host's permittivities, gap in HSE06 and competing phases, with our own scripts for the search, the relaxations and the size correction", "known_error": "As it's run here, against 16 measured levels of s and p elements on a site (12 in Si or Ge), this method was 0.09 eV off on average, or 7% of the gap (34% at worst), where guessing mid-gap is 31% off. That passed our mark. It gave no value for 2 more. The tests of the method as it's run here weren't blind: the calculation, and our rules for which values count, were refined after results on those cases had been seen, though nothing was fitted to them. Formation energies were checked only for 8 interstitial 3d metals in Si, and were 0.43 eV (16%) from measured ones on average, and mostly too low.", "formation_energies": "They are VASP's, all raised by 0.07 eV, which is our DFT code's difference from it on single points at a charge of +1, each with its own elements. That is because VASP's PAW files here are lighter."}, "values": {"host_band_gap_in_HSE06_eV": 3.38, "stable_charges": [2, 1, 0, -1, -2], "transition_levels": [{"charges": "+2/+1", "above_valence_band_eV": 0.74, "below_conduction_band_eV": 2.64}, {"charges": "+1/0", "below_conduction_band_eV": 1.48}, {"charges": "0/-1", "above_valence_band_eV": 2.22, "below_conduction_band_eV": 1.15}, {"charges": "-1/-2", "above_valence_band_eV": 3.26, "below_conduction_band_eV": 0.11}], "formation_energy_with_fermi_level_at_valence_band_top_eV": {"+2": 2.3, "+1": 3.04, "0": 4.94, "-1": 7.17, "-2": 10.43, "-3": 14.52}, "formation_energy_with_fermi_level_in_mid_gap_eV": 4.73, "growth_for_these_energies": {"favours_the_defect": "most", "chemical_potentials_from_elements_at_0_K_eV": {"C": 0.0, "Zn": -1.97}, "in_equilibrium_with": ["elemental C", "elemental S"]}, "unpaired_electrons": {"+2": 0, "+1": 1, "0": 0, "-1": 1, "-2": 0}}, "bader_charges": {"method": "Bader's partition of r²SCAN's density in our DFT code, on VASP's structures and spins, in units of e. They are usually much smaller than formal charges.", "by_the_cell's_charge": {"+2": {"guest": -0.34, "atom_that_it_replaces": 0.97, "nearest_neighbours": [{"element": "S", "count": 3, "mean_charge": -0.25, "in_the_perfect_crystal": -0.97}]}, "+1": {"guest": -0.28, "atom_that_it_replaces": 0.97, "nearest_neighbours": [{"element": "S", "count": 3, "mean_charge": -0.41, "in_the_perfect_crystal": -0.97}]}, "0": {"guest": -0.54, "atom_that_it_replaces": 0.97, "nearest_neighbours": [{"element": "Zn", "count": 1, "mean_charge": 0.97, "in_the_perfect_crystal": 0.97}, {"element": "S", "count": 2, "mean_charge": -0.25, "in_the_perfect_crystal": -0.97}]}, "−1": {"guest": -0.53, "atom_that_it_replaces": 0.97, "nearest_neighbours": [{"element": "Zn", "count": 1, "mean_charge": 0.96, "in_the_perfect_crystal": 0.97}, {"element": "S", "count": 2, "mean_charge": -0.46, "in_the_perfect_crystal": -0.97}]}, "−2": {"guest": -0.72, "atom_that_it_replaces": 0.97, "nearest_neighbours": [{"element": "Zn", "count": 2, "mean_charge": 0.95, "in_the_perfect_crystal": 0.97}, {"element": "S", "count": 2, "mean_charge": -0.55, "in_the_perfect_crystal": -0.97}]}}}, "second_code": {"method": "Our DFT code repeated the stable states in r²SCAN as single points on VASP's structures and spins, with its own PAW files and its own energies of the elements. It then searched each for a lower electronic state, with the spin free and the atoms held. The structures, the band edges, any change in a larger supercell and any hydrogen-like estimate are taken from the first calculation, so those aren't checked.", "levels_above_valence_band": {"(+2/+1)": {"VASP_eV": 0.74, "dft_eV": 0.76, "difference_as_percent_of_the_gap": 0.5}, "(+1/0)": {"difference_as_percent_of_the_gap": -0.1}, "(0/−1)": {"VASP_eV": 2.22, "dft_eV": 2.23, "difference_as_percent_of_the_gap": 0.1}, "(−1/−2)": {"VASP_eV": 3.26, "dft_eV": 3.23, "difference_as_percent_of_the_gap": -0.9}}, "formation_energy_from_the_elements_in_mid_gap": {"VASP_eV": 6.63, "dft_eV": 6.7, "difference_as_percent": 1.1}, "search_by_charge": {"+2": "It found no state more than 0.05 eV lower.", "+1": "It found no state more than 0.05 eV lower.", "0": "It found no state more than 0.05 eV lower.", "−1": "It found no state more than 0.05 eV lower.", "−2": "It found no state more than 0.05 eV lower."}}, "g0w0": {"method": "Our DFT code ran G₀W₀ from r²SCAN, without spin–orbit coupling, on the host's own cell, with a k-mesh of 4×4×4, and on the defect's closed shells, with the supercell's 54 sites and one k-point. A closed shell's quasiparticle gives the level with the atoms held, and our own code corrects that for the cell's size, taking its charge as a point. VASP's energy of the relaxation that follows is added where an electron leaves, and subtracted where one arrives. A level that takes several electrons at once is the mean of its steps. These levels weren't converged in the cell's size or checked against measurements, and a d or f level can depend strongly on the functional from which G₀W₀ starts.", "host's_gap_eV": 3.76, "levels": {"(+2/+1)": {"r²SCAN's_level_as_percent_of_HSE06's_gap": 22, "G₀W₀'s_level_above_its_valence_band_eV": 1.05, "as_percent_of_its_gap": 28, "steps": [{"from_charge": 2, "to_charge": 1, "G₀W₀'s_level_with_the_atoms_held_eV": 1.51, "r²SCAN's_relaxation_energy_eV": 0.37, "change_in_a_larger_supercell_eV": -0.08}]}, "(+1/0)": {"r²SCAN's_level_as_percent_of_HSE06's_gap": 56, "G₀W₀'s_level_above_its_valence_band_eV": 1.91, "as_percent_of_its_gap": 51, "steps": [{"from_charge": 0, "to_charge": 1, "G₀W₀'s_level_with_the_atoms_held_eV": 0.4, "r²SCAN's_relaxation_energy_eV": 1.37, "change_in_a_larger_supercell_eV": 0.15}]}, "(0/−1)": {"r²SCAN's_level_as_percent_of_HSE06's_gap": 66, "G₀W₀'s_level_above_its_valence_band_eV": 2.59, "as_percent_of_its_gap": 69, "steps": [{"from_charge": 0, "to_charge": -1, "G₀W₀'s_level_with_the_atoms_held_eV": 3.06, "r²SCAN's_relaxation_energy_eV": 0.49, "change_in_a_larger_supercell_eV": 0.02}]}, "(−1/−2)": {"r²SCAN's_level_as_percent_of_HSE06's_gap": 97, "G₀W₀'s_level_above_its_valence_band_eV": 3.55, "as_percent_of_its_gap": 94, "steps": [{"from_charge": -2, "to_charge": -1, "G₀W₀'s_level_with_the_atoms_held_eV": 2.52, "r²SCAN's_relaxation_energy_eV": 0.88, "change_in_a_larger_supercell_eV": 0.16}]}}}}, "HSE06": {"method": {"name": "HSE06 supercell at one k-point, with the atoms relaxed from where r²SCAN left them after a search in PBEsol, and corrected for its size, with r²SCAN's changes of energy in a larger supercell of 128 atoms", "program": "Our DFT code, after the semilocal runs in VASP 6.6.1, with our own scripts for the search, the relaxations and the size correction", "known_error": "As it's run here, against 18 measured levels of s and p elements on a site (13 in Si or Ge), this method was 0.08 eV off on average, or 9% of the gap (36% at worst), and mostly too high, where guessing mid-gap is 32% off. That passed our mark. The tests of the method as it's run here weren't blind: the calculation, and our rules for which values count, were refined after results on those cases had been seen, though nothing was fitted to them."}, "values": {"host_band_gap_eV": 3.38, "stable_charges": [2, 1, 0, -1, -2], "transition_levels": [{"charges": "+2/+1", "above_valence_band_eV": 0.7, "below_conduction_band_eV": 2.68}, {"charges": "+1/0", "below_conduction_band_eV": 1.28}, {"charges": "0/-1", "above_valence_band_eV": 2.27, "below_conduction_band_eV": 1.11}, {"charges": "-1/-2", "above_valence_band_eV": 3.25, "below_conduction_band_eV": 0.13}]}}, "DD-RSH-CAM": {"method": {"name": "DD-RSH-CAM supercell at one k-point, with the atoms relaxed from where r²SCAN left them after a search in PBEsol, and corrected for its size, with r²SCAN's changes of energy in a larger supercell of 128 atoms", "program": "Our DFT code, after the semilocal runs in VASP 6.6.1, with our own scripts for the search, the relaxations and the size correction", "known_error": "As it's run here, against 16 measured levels of s and p elements on a site (13 in Si or Ge), this method was 0.10 eV off on average, or 10% of the gap (42% at worst), and mostly too high, where guessing mid-gap is 31% off. That passed our mark. It gave no value for 2 more. The tests of the method as it's run here weren't blind: the calculation, and our rules for which values count, were refined after results on those cases had been seen, though nothing was fitted to them."}, "values": {"host_band_gap_eV": 4.09, "stable_charges": [2, 1, -1, -2], "further_charges_may_be_stable": true, "transition_levels": [{"charges": "+2/+1", "above_valence_band_eV": 1.02, "below_conduction_band_eV": 3.07}, {"charges": "+1/-1", "above_valence_band_eV": 2.67, "below_conduction_band_eV": 1.42}, {"charges": "-1/-2", "above_valence_band_eV": 3.87, "below_conduction_band_eV": 0.22}]}}}, "formation_energy_from_the_elements_in_mid_gap": {"about": "The guest comes from its element at 0 K, and any atom that it replaces returns to its own, so no compound limits their chemical potentials. The Fermi level is in the middle of HSE06's gap, and each method has its own lowest charge there. The elements have r²SCAN's structures and magnetic orders in each method, but for weak moments and moves worth under 0.05 eV, and any change that r²SCAN found in a larger supercell is added in each. Unless it's noted otherwise, the r²SCAN and rev-vdW-DF2 values are VASP's, shifted by our DFT code's difference from it on single points in r²SCAN. The HSE06 value comes from the same code and supercells as its levels, with no dispersion forces. The rev-vdW-DF2 value comes from single points in VASP on r²SCAN's structures and spins, at each charge within 0.5 eV of the lowest in r²SCAN. HSE06's and rev-vdW-DF2's formation energies haven't been checked against measurements.", "r²SCAN": {"program": "VASP, shifted towards our DFT code", "charge": 1, "energy_eV": 6.7}, "HSE06": {"program": "our DFT code", "charge": 1, "energy_eV": 6.68, "by_charge_with_fermi_level_at_valence_band_top_eV": {"+2": 4.3, "+1": 4.99, "0": 7.09, "−1": 9.36, "−2": 12.61}}, "rev-vdW-DF2": {"program": "VASP, shifted towards our DFT code", "charge": 1, "energy_eV": 6.25}, "agreement": {"on_the_sign": "they agree", "spread_eV": 0.45, "spread_as_percent_of_the_mean_size": 7}}, "explaining_quantities": {"about": "These are for the first supercell, and the charges that came out stable, except those whose energy is only an estimate. Each functional relaxes from the last one's structure, and stops once it's predicted to gain under 8 meV more (16 in r²SCAN, after its first step), so distances may be a few hundredths of an Å off its own minimum, or still the last one's. One k-point can split bonds that should be equal, by as much as 6% for a soft centre in a narrow gap, and so a splitting of that size doesn't show a real distortion. A guest's move off its site may be false too. Orbitals are Kohn–Sham ones at the supercell's one k-point, which misses the band edges, and count from that functional's own valence-band top with no correction for the cell's charge, so they aren't transition levels. The nearest atoms needn't all be bonded.", "host_band_edges_on_r²SCAN's_structure_with_the_mean_potentials_aligned": {"r²SCAN": {"valence_band_top_eV": 0.0, "conduction_band_bottom_eV": 2.71}, "HSE06": {"valence_band_top_eV": -0.45, "conduction_band_bottom_eV": 2.92}}, "host_static_permittivity_in_r²SCAN_principal_values": [8.5, 8.5, 8.5], "r²SCAN": {"moments_and_shares": "within VASP's atomic spheres", "nearest_atoms_of_the_replaced_atom_Å": {"S": [2.33, 2.33, 2.34, 2.34]}, "by_charge": {"+2": {"no_atom_moved_in_this_functional": true, "nearest_atoms_Å": {"S": [1.75, 1.75, 1.75, 3.09]}, "guest_off_its_site_Å": 0.68, "largest_move_of_a_host_atom_Å": 0.47, "the_cell's_moment_μB": 0, "highest_filled_orbital": {"eV": -0.11, "percent_on_the_guest": 1}, "lowest_empty_orbital": {"eV": 1.16, "percent_on_the_guest": 41}}, "+1": {"no_atom_moved_in_this_functional": true, "nearest_atoms_Å": {"S": [1.78, 1.79, 1.79, 3.01]}, "guest_off_its_site_Å": 0.61, "largest_move_of_a_host_atom_Å": 0.44, "the_cell's_moment_μB": 1, "moment_on_the_guest_μB": 0.41, "highest_filled_orbital": {"eV": 0.69, "percent_on_the_guest": 37}, "lowest_empty_orbital": {"eV": 2.34, "percent_on_the_guest": 47}}, "0": {"nearest_atoms_Å": {"S": [1.69, 1.72], "Zn": [2.03, 3.15]}, "guest_off_its_site_Å": 1.74, "largest_move_of_a_host_atom_Å": 0.89, "the_cell's_moment_μB": 0, "highest_filled_orbital": {"eV": 0.3, "percent_on_the_guest": 5}, "lowest_empty_orbital": {"eV": 1.81, "percent_on_the_guest": 44}}, "-1": {"nearest_atoms_Å": {"S": [1.73, 1.82], "Zn": [1.99, 3.07]}, "guest_off_its_site_Å": 1.68, "largest_move_of_a_host_atom_Å": 0.81, "the_cell's_moment_μB": 1, "moment_on_the_guest_μB": 0.4, "highest_filled_orbital": {"eV": 1.29, "percent_on_the_guest": 41}, "lowest_empty_orbital": {"eV": 2.9, "percent_on_the_guest": 32}}, "-2": {"nearest_atoms_Å": {"S": [1.79, 1.85], "Zn": [2.03, 2.09]}, "guest_off_its_site_Å": 1.7, "largest_move_of_a_host_atom_Å": 1.27, "the_cell's_moment_μB": 0, "highest_filled_orbital": {"eV": 1.46, "percent_on_the_guest": 32}, "lowest_empty_orbital": {"eV": 3.17, "percent_on_the_guest": 9}}}}, "HSE06": {"moments_and_shares": "Hirshfeld's and Voronoi's, in our DFT code", "nearest_atoms_of_the_replaced_atom_Å": {"S": [2.33, 2.33, 2.34, 2.34]}, "by_charge": {"+2": {"nearest_atoms_Å": {"S": [1.73, 1.74, 1.74, 3.05]}, "guest_off_its_site_Å": 0.67, "largest_move_of_a_host_atom_Å": 0.48, "the_cell's_moment_μB": 0, "highest_filled_orbital": {"eV": -0.14, "percent_on_the_guest": 2}, "lowest_empty_orbital": {"eV": 1.85, "percent_on_the_guest": 37}}, "+1": {"nearest_atoms_Å": {"S": [1.78, 1.79, 1.79, 3.01]}, "guest_off_its_site_Å": 0.61, "largest_move_of_a_host_atom_Å": 0.44, "the_cell's_moment_μB": 1, "moment_on_the_guest_μB": 0.51, "highest_filled_orbital": {"eV": 0.78, "percent_on_the_guest": 34}, "lowest_empty_orbital": {"eV": 2.9, "percent_on_the_guest": 44}}, "0": {"nearest_atoms_Å": {"S": [1.68, 1.71], "Zn": [2.04, 3.16]}, "guest_off_its_site_Å": 1.72, "largest_move_of_a_host_atom_Å": 0.89, "the_cell's_moment_μB": 0, "highest_filled_orbital": {"eV": 0.3, "percent_on_the_guest": 7}, "lowest_empty_orbital": {"eV": 2.59, "percent_on_the_guest": 40}}, "-1": {"nearest_atoms_Å": {"S": [1.73, 1.81], "Zn": [1.99, 3.07]}, "guest_off_its_site_Å": 1.67, "largest_move_of_a_host_atom_Å": 0.84, "the_cell's_moment_μB": 1, "moment_on_the_guest_μB": 0.54, "highest_filled_orbital": {"eV": 1.43, "percent_on_the_guest": 40}, "lowest_empty_orbital": {"eV": 3.57, "percent_on_the_guest": 35}}, "-2": {"nearest_atoms_Å": {"S": [1.79, 1.85], "Zn": [2.03, 2.08]}, "guest_off_its_site_Å": 1.68, "largest_move_of_a_host_atom_Å": 1.28, "the_cell's_moment_μB": 0, "highest_filled_orbital": {"eV": 1.56, "percent_on_the_guest": 34}, "lowest_empty_orbital": {"eV": 3.92, "percent_on_the_guest": 7}}}}, "DD-RSH-CAM": {"moments_and_shares": "Hirshfeld's and Voronoi's, in our DFT code", "nearest_atoms_of_the_replaced_atom_Å": {"S": [2.33, 2.33, 2.34, 2.34]}, "by_charge": {"+2": {"nearest_atoms_Å": {"S": [1.72, 1.72, 1.73, 3.01]}, "guest_off_its_site_Å": 0.65, "largest_move_of_a_host_atom_Å": 0.49, "the_cell's_moment_μB": 0, "highest_filled_orbital": {"eV": -0.12, "percent_on_the_guest": 2}, "lowest_empty_orbital": {"eV": 2.5, "percent_on_the_guest": 37}}, "+1": {"nearest_atoms_Å": {"S": [1.78, 1.78, 1.78, 2.94]}, "guest_off_its_site_Å": 0.6, "largest_move_of_a_host_atom_Å": 0.44, "the_cell's_moment_μB": 1, "moment_on_the_guest_μB": 0.53, "highest_filled_orbital": {"eV": 0.79, "percent_on_the_guest": 33}, "lowest_empty_orbital": {"eV": 3.68, "percent_on_the_guest": 43}}, "-1": {"nearest_atoms_Å": {"S": [1.73, 1.81], "Zn": [2.01, 3.06]}, "guest_off_its_site_Å": 1.65, "largest_move_of_a_host_atom_Å": 0.85, "the_cell's_moment_μB": 1, "moment_on_the_guest_μB": 0.56, "highest_filled_orbital": {"eV": 1.52, "percent_on_the_guest": 39}, "lowest_empty_orbital": {"eV": 4.36, "percent_on_the_guest": 32}}, "-2": {"nearest_atoms_Å": {"S": [1.78, 1.84], "Zn": [2.04, 2.09]}, "guest_off_its_site_Å": 1.67, "largest_move_of_a_host_atom_Å": 1.26, "the_cell's_moment_μB": 0, "highest_filled_orbital": {"eV": 1.83, "percent_on_the_guest": 35}, "lowest_empty_orbital": {"eV": 4.75, "percent_on_the_guest": 6}}}}}, "structure": {"host": {"relaxed_in": "r²SCAN", "relaxed_by": "our DFT code", "cell": {"a": 5.39}, "sites": [["Zn", "4a", 0, 0, 0], ["S", "4c", 0.25, 0.25, 0.25]], "starting_structure": "a measured one from the Crystallography Open Database"}, "defect_in_r²SCAN": {"supercell_vectors_Å": [[-8.085, 0.0, 8.085], [0.0, 8.085, 8.085], [-8.085, 8.085, 0.0]], "the_16_nearest_atoms_from_the_guest_by_charge_Å": {"+2": [["S", 0.76, 0.77, 1.37], ["S", -1.38, 0.77, -0.75], ["S", 0.78, -1.37, -0.77], ["S", -1.79, -1.78, 1.79], ["Zn", 2.37, -0.25, -2.36], ["Zn", 2.36, 2.38, 0.28], ["Zn", -0.28, 2.38, -2.36], ["Zn", 2.32, -3.09, 0.55], ["Zn", -0.55, -3.1, -2.33], ["S", 0.96, 0.98, -3.69], ["S", 3.69, 0.98, -0.96], ["S", 0.96, 3.7, -0.96], ["Zn", 2.33, -0.52, 3.14], ["Zn", -3.15, -0.52, -2.34], ["Zn", -0.57, 2.39, 3.18], ["Zn", -3.18, 2.39, 0.57]], "+1": [["S", 0.84, -1.32, -0.85], ["S", 0.81, 0.85, 1.35], ["S", -1.36, 0.84, -0.81], ["S", -1.76, -1.71, 1.75], ["Zn", -0.31, 2.37, -2.33], ["Zn", 2.33, 2.38, 0.29], ["Zn", 2.35, -0.24, -2.36], ["Zn", 2.3, -2.99, 0.46], ["Zn", -0.47, -3.0, -2.32], ["Zn", 2.3, -0.42, 3.04], ["Zn", -3.06, -0.43, -2.32], ["Zn", -0.5, 2.38, 3.08], ["Zn", -3.09, 2.38, 0.49], ["S", 3.71, 1.05, -1.01], ["S", 1.0, 1.05, -3.72], ["S", 1.0, 3.74, -1.01]], "0": [["S", 0.09, -0.58, -1.58], ["S", 1.46, 0.06, 0.91], ["Zn", -1.71, 1.02, 0.4], ["Zn", 0.68, 1.26, 2.81], ["S", -0.58, 2.71, 1.53], ["S", -0.59, -2.88, 1.35], ["Zn", 1.0, 1.26, -2.86], ["Zn", -1.85, -1.54, -2.56], ["S", -3.25, -0.26, 1.49], ["S", 2.11, 2.6, -1.36], ["Zn", 3.42, 1.17, -0.12], ["Zn", -1.89, -1.68, 2.77], ["S", 2.22, -2.99, -1.24], ["Zn", 0.76, 3.92, 0.07], ["S", -3.05, 2.31, -1.18], ["S", -0.6, -0.2, 4.09]], "-1": [["S", 0.01, -0.63, -1.61], ["S", 1.55, -0.01, 0.96], ["Zn", -1.66, 1.05, 0.34], ["Zn", 0.68, 1.3, 2.7], ["Zn", 0.82, 1.15, -2.87], ["S", -0.62, 2.78, 1.47], ["S", -0.65, -2.89, 1.25], ["Zn", 3.27, 1.19, -0.16], ["S", -3.3, -0.21, 1.36], ["S", 2.0, 2.61, -1.48], ["Zn", -1.93, -1.49, -2.67], ["Zn", -1.94, -1.64, 2.63], ["S", 2.21, -2.99, -1.36], ["Zn", 0.7, 3.95, -0.05], ["S", -0.67, -0.15, 3.98], ["S", -3.07, 2.29, -1.29]], "-2": [["S", -1.67, -0.65, 0.0], ["S", 0.75, 0.15, 1.68], ["Zn", -0.05, 1.36, -1.51], ["Zn", 1.45, -1.07, -1.06], ["Zn", 2.49, 1.5, 0.83], ["S", 1.25, 2.97, -0.5], ["Zn", -3.01, 1.05, 0.82], ["S", 0.98, -0.09, -3.16], ["S", 0.92, -3.16, -0.47], ["S", 3.58, -0.07, -0.51], ["Zn", -0.46, 1.25, 3.37], ["Zn", -2.87, -1.42, -1.87], ["S", -1.76, 2.64, 2.05], ["S", -1.61, -2.88, 2.33], ["Zn", 2.17, -1.38, 3.2], ["Zn", -0.33, 4.05, 0.83]]}}}, "notes": {"on all the methods": ["Charges from +2 to −4 were calculated, in a supercell of 54 atoms whose images lie 11.4 Å apart. There, at one mean-value k-point, away from Γ, VASP relaxed 95 defect structures with PBEsol, and then, with r²SCAN, the best at each charge that the defect held. A relaxation stops, often at its first step in the second functional, once it is predicted to gain under 4 meV more in the first or 8 meV in the second (16 after its first step), and that gain is counted. One that runs out of steps may have up to 50 meV left. The size correction (after Kumagai and Oba) uses a static permittivity of 8.5. Of the structures in PBEsol, 52 began from random distortions, at charges of +2, +1, 0, −1 and −2. Where PBEsol left other forms near the best there, the lowest few were relaxed in r²SCAN too. Last, ten in PBEsol began from the best structure of a nearby charge. That stage, with its finds carried to nearby charges, lowered the first supercell's own state by 0.29 eV at 0, 0.35 eV at −1 and 0.10 eV at −3.", "That near the conduction-band bottom, and at so high a charge, (−1/−2) may not lie in the gap at all, given the error of the correction for the cell's size.", "Only the nearest neighbours are listed, so longer bonds may be left out.", "Every value leaves out spin–orbit coupling, which in r²SCAN narrows the host's gap by 0.02 eV (1%).", "The host was relaxed with its symmetry kept. On a coarser k-mesh that both codes took, VASP's gap with the supercell's PAW files differs from our DFT code's in HSE06 by −0.023 eV (−0.7%), and in DD-RSH-CAM by −0.018 eV (−0.4%).", "DD-RSH-CAM's share of exact exchange comes from the electronic permittivity in r²SCAN, and wasn't made self-consistent. Fitted to the screening in the random-phase approximation on r²SCAN's bands, its inverse range is 1.30 Å⁻¹.", "The search can still miss a lower structure. In 91 settled defects of a random sample, twelve further random starting structures at each charge that they held lowered the least energy at some Fermi level by over 0.1 eV in 11, in r²SCAN's first supercell. The median of those falls was 0.4 eV (17% of the gap), and the largest 1.9 eV. Counting unstable charges too, 27 of 424 states fell by over 0.1 eV. This record's values include no such further random structures.", "At a charge of 0, −1 and −3, the stage with random starts replaced the search's earlier state, for a gain of under 0.5 eV. That earlier state didn't go on to any larger supercell or hybrid, where it could be the lower. ", "To scale any error here, 0.1 eV is 3% of this crystal's gap in HSE06. The tests and other runs of ours that the methods' notes cite mostly used earlier builds of the programs."], "on r²SCAN": ["Aligned by the mean electrostatic potential, HSE06's valence-band top lies 0.45 eV below r²SCAN's, and its conduction-band bottom 0.21 eV above r²SCAN's, whose gap is 2.71 eV with the supercell's settings. Unless it is said below, a deep level stays put while those edges move, so its depth changes by that edge's shift.", "With r²SCAN, VASP also relaxed the states that are stable or nearly so in a larger supercell, of 128 atoms whose images lie 15.2 Å apart, and corrected them likewise. That changed their energies by +0.06 eV at +2, −0.02 eV at +1, +0.12 eV at 0, +0.14 eV at −1 and +0.30 eV at −2. The results include those changes, while the structures and the relaxation that follows a capture are the first cell's. Any other charge takes the change of the nearest one that was repeated. Counting from the valence-band top, the first cell alone gave (+2/+1) at 0.82 eV; (+1/0) at 1.75 eV; (0/−1) at 2.20 eV; (−1/−2) at 3.11 eV. A still larger cell might move (+1/0) and (−1/−2) by up to as much again, either way.", "At a charge of +2, it has 3 S at 1.75 Å, where Zn had 4 S at 2.33 Å (of which 1 S is now 3.09 Å away), and lies 0.7 Å off the site. At a charge of +1, with one unpaired electron and 71% of the atoms' spin on one C, it has 3 S at 1.79 Å, where Zn had 4 S at 2.33 Å (of which 1 S is now 3.01 Å away), and lies 0.6 Å off the site. At a charge of 0, it has 2 S at 1.69 to 1.72 Å and 1 Zn at 2.03 Å, where Zn had 4 S at 2.33 Å (of which 2 S are now 3.24 to 3.92 Å away), and lies 1.7 Å off the site, and 2 S atoms have moved 0.8 to 0.9 Å off their sites. At a charge of −1, with one unpaired electron and 72% of the atoms' spin on one C, it has 2 S at 1.73 to 1.82 Å and 1 Zn at 1.99 Å, where Zn had 4 S at 2.33 Å (of which 2 S are now 3.22 to 3.96 Å away), and lies 1.7 Å off the site, and 2 S atoms have moved 0.6 to 0.8 Å off their sites. At a charge of −2, it has 2 S at 1.79 to 1.85 Å and 2 Zn at 2.03 to 2.09 Å, where Zn had 4 S at 2.33 Å (of which 2 S are now 3.33 to 4.04 Å away), and lies 1.7 Å off the site, and one Zn atom has moved 1.3 Å towards the defect's site.", "At a charge of 0 the defect can capture a hole from the valence-band top, which frees 1.90 eV. Its luminescence isn't settled, since in one parabola the forces would account for under half of the relaxation within the cell (as where a bond forms or breaks, or more rarely where one k-point sets the two states' unlike orientations apart in energy). The atoms then move, by 10.5 amu^½ Å in mass-weighted distance. Any error in HSE06's gap passes into these energies.", "With the Fermi level at the valence-band top, the formation energy is 18.72 eV at a charge of −4. By these runs that charge is never stable, and in a larger cell the defect may not keep it.", "At a charge of −3, where it isn't stable, the last carriers may be the band's own, which only so small a cell holds near the defect. The size correction reaches 1.9 eV in the first supercell, so the energy at a charge of −3 is less sure. The level (−1/−2) lies inside r²SCAN's own conduction band, and would leave the gap if it moved with that edge to HSE06's. HSE06 often makes so wide a gap too narrow, by a few tenths of an eV or, in the widest, by over 2 eV, so levels may lie further from one edge or both than is given, and one just inside the true gap may be missed. The edges' error also passes into the formation energies of charged states, and of those with a shallow or localised carrier.", "The chemical potentials rest on energies at 0 K in r²SCAN, by our DFT code, of the elements, the host and any competing phases, each relaxed within its symmetry and searched for lower magnetic states in small cells. Those phases were picked from lists of known and predicted crystals by earlier calculations and learned potentials' estimates, so one may have been missed. Unmeasured cells that seem to be only the host with a little of the guest weren't counted."], "on HSE06": ["Our DFT code then relaxed the perfect cell and seven of the defect's structures in HSE06, on the same lattice. The perfect cell's atoms hardly moved. The valence-band top is the perfect cell's highest level, moved by HSE06's step from its k-point to the true top, and the gap of 3.4 eV is HSE06's by our DFT code.", "At each structure's end our DFT code searched for a lower electronic state, with the net spin free. The atoms were held in that search, so it can miss a state that is lower only once they have moved. For the states that count it found none more than 0.03 eV lower.", "With r²SCAN, VASP also relaxed the states that are stable or nearly so in a larger supercell, of 128 atoms whose images lie 15.2 Å apart, and corrected them likewise. That changed their energies by +0.06 eV at +2, −0.02 eV at +1, +0.12 eV at 0, +0.14 eV at −1 and +0.30 eV at −2. HSE06 wasn't run in that cell, and its energies at those charges are given the same changes. A still larger cell might move a level by up to as much again, either way. Any other charge takes the change of the nearest one that was repeated.", "As the Fermi level rises through the gap, the defect's charge goes from +2 to +1, then 0, then −1, then −2. (+2/+1) lies 0.70 eV above the valence-band top and 2.68 eV below the conduction-band bottom. (+1/0) lies 2.10 eV above the valence-band top and 1.28 eV below the conduction-band bottom. (0/−1) lies 2.27 eV above the valence-band top and 1.11 eV below the conduction-band bottom. (−1/−2) lies 3.25 eV above the valence-band top and 0.13 eV below the conduction-band bottom.", "Counting from the valence-band top, the study from r²SCAN's energies, in the same gap, has (+2/+1) at 0.74 eV; (+1/0) at 1.90 eV; (0/−1) at 2.22 eV; (−1/−2) at 3.26 eV.", "At a charge of +2, it has 3 S at 1.74 Å, where Zn had 4 S at 2.33 Å (of which 1 S is now 3.05 Å away), and lies 0.7 Å off the site. At a charge of +1, with one unpaired electron and 51% of the atoms' spin on one C, it has 3 S at 1.78 Å, where Zn had 4 S at 2.33 Å (of which 1 S is now 3.01 Å away), and lies 0.6 Å off the site. At a charge of 0, it has 2 S at 1.68 to 1.71 Å and 1 Zn at 2.04 Å, where Zn had 4 S at 2.33 Å (of which 2 S are now 3.21 to 3.87 Å away), and lies 1.7 Å off the site, and 2 S atoms have moved 0.8 to 0.9 Å off their sites. At a charge of −1, with one unpaired electron and 54% of the atoms' spin on one C, it has 2 S at 1.73 to 1.81 Å and 1 Zn at 1.99 Å, where Zn had 4 S at 2.33 Å (of which 2 S are now 3.19 to 3.90 Å away), and lies 1.7 Å off the site, and 2 S atoms have moved 0.6 to 0.8 Å off their sites. At a charge of −2, it has 2 S at 1.79 to 1.85 Å and 2 Zn at 2.03 to 2.08 Å, where Zn had 4 S at 2.33 Å (of which 2 S are now 3.33 to 4.00 Å away), and lies 1.7 Å off the site, and one Zn atom has moved 1.3 Å towards the defect's site.", "The defect's own relaxation in HSE06 gained 0.01 eV at +2, 0.01 eV at +1, 0.01 eV at 0, 0.01 eV at −1, 0.01 eV at −2, 0.02 eV at −3 and 0.02 eV at −4.", "At a charge of 0 the defect can capture a hole from the valence-band top, which frees 2.10 eV. Its luminescence isn't settled, since in one parabola the forces would account for under half of the relaxation within the cell (as where a bond forms or breaks, or more rarely where one k-point sets the two states' unlike orientations apart in energy). The atoms then move, by 10.5 amu^½ Å in mass-weighted distance. Any error in HSE06's gap passes into these energies.", "The charge 0 is stable by only 0.08 eV, which is within this method's error, so it may not be stable at all. HSE06 often makes so wide a gap too narrow, by a few tenths of an eV or, in the widest, by over 2 eV, so levels may lie further from one edge or both than is given, and one just inside the true gap may be missed."], "on DD-RSH-CAM": ["Our DFT code then relaxed the perfect cell and seven of the defect's structures in DD-RSH-CAM, on the same lattice. The perfect cell's atoms hardly moved. The valence-band top is the perfect cell's highest level, moved by DD-RSH-CAM's step from its k-point to the true top, and the gap of 4.1 eV is DD-RSH-CAM's by our DFT code. DD-RSH-CAM's share of exact exchange falls from 100% at short range to 18% at long range, which is the inverse of the crystal's electronic permittivity, and is half way between at 0.4 Å.", "At each structure's end our DFT code searched for a lower electronic state, with the net spin free. The atoms were held in that search, so it can miss a state that is lower only once they have moved. For the states that count it found none more than 0.03 eV lower.", "With r²SCAN, VASP also relaxed the states that are stable or nearly so in a larger supercell, of 128 atoms whose images lie 15.2 Å apart, and corrected them likewise. That changed their energies by +0.06 eV at +2, −0.02 eV at +1, +0.12 eV at 0, +0.14 eV at −1 and +0.30 eV at −2. DD-RSH-CAM wasn't run in that cell, and its energies at those charges are given the same changes. A still larger cell might move a level by up to as much again, either way. Any other charge takes the change of the nearest one that was repeated.", "As the Fermi level rises through the gap, the defect's charge goes from +2 to +1, then −1, then −2. (+2/+1) lies 1.02 eV above the valence-band top and 3.07 eV below the conduction-band bottom. (+1/−1) lies 2.67 eV above the valence-band top and 1.42 eV below the conduction-band bottom. It takes more than one electron at once, but there the charge 0 lies 0.05 eV higher, so near that a negative U isn't shown. (−1/−2) lies 3.87 eV above the valence-band top and 0.22 eV below the conduction-band bottom.", "Counting from the valence-band top, the study from r²SCAN's energies, in HSE06's gap of 3.4 eV, has (+2/+1) at 0.74 eV; (+1/0) at 1.90 eV; (0/−1) at 2.22 eV; (−1/−2) at 3.26 eV. That puts (+2/+1) 2.64 eV, (+1/0) 1.48 eV, (0/−1) 1.15 eV and (−1/−2) 0.11 eV below HSE06's conduction-band bottom.", "At a charge of +2, it has 3 S at 1.73 Å, where Zn had 4 S at 2.33 Å (of which 1 S is now 3.01 Å away), and lies 0.6 Å off the site. At a charge of +1, with one unpaired electron and 53% of the atoms' spin on one C, it has 3 S at 1.78 Å, where Zn had 4 S at 2.33 Å (of which 1 S is now 2.94 Å away), and lies 0.6 Å off the site. At a charge of −1, with one unpaired electron and 56% of the atoms' spin on one C, it has 2 S at 1.73 to 1.81 Å and 1 Zn at 2.01 Å, where Zn had 4 S at 2.33 Å (of which 2 S are now 3.15 to 3.90 Å away), and lies 1.7 Å off the site, and one S atom has moved 0.9 Å off its site. At a charge of −2, it has 2 S at 1.78 to 1.84 Å and 2 Zn at 2.04 to 2.09 Å, where Zn had 4 S at 2.33 Å (of which 2 S are now 3.32 to 3.98 Å away), and lies 1.7 Å off the site, and one Zn atom has moved 1.3 Å towards the defect's site.", "At a charge of 0 it can rearrange, but the best such structure that was found misses being stable by 0.05 eV where it comes nearest: it has 2 S at 1.67 to 1.71 Å, where Zn had 4 S at 2.33 Å (of which 2 S are now 3.15 to 3.84 Å away), and lies 1.7 Å off the site, and 2 S atoms have moved 0.8 Å off their sites.", "The defect's own relaxation in DD-RSH-CAM gained 0.04 eV at +2, 0.03 eV at +1, 0.05 eV at 0, 0.04 eV at −1, 0.04 eV at −2, 0.05 eV at −3 and 0.06 eV at −4.", "The following capture's numbers are only for information, and aren't settled, since one of its two states isn't counted as stable. At a charge of −1 the defect can capture a hole from the valence-band top, which frees 2.62 eV. The atoms then move, by 5.2 amu^½ Å in mass-weighted distance, and give 0.59 eV to phonons, so the emission peaks at 2.03 eV. Of that relaxation, 0.13 eV is the correction for the cell's size, mostly for the ions' polarisation beyond it. The motion and its forces are only those within the cell. By the forces that set off that motion, the phonons' mean energy is 48 meV, and so the Huang–Rhys factor is 12. That makes the band 0.40 eV wide at half its height in the cold, and 0.46 eV at 300 K. The two states' parabolas cross 1.8 eV up, which is the classical barrier to capture without light. Any error in DD-RSH-CAM's gap passes into these energies. This capture is at the level (0/−1), 2.62 eV above the valence-band top and 1.47 eV below the conduction-band bottom. That isn't among the levels above, since the state at a charge of 0 misses being stable by 0.05 eV where it comes nearest. In that state, it has 2 S at 1.67 to 1.71 Å, where Zn had 4 S at 2.33 Å (of which 2 S are now 3.15 to 3.84 Å away), and lies 1.7 Å off the site, and 2 S atoms have moved 0.8 Å off their sites."]}, "run_times": ["HSE06 single point, with a search for lower states, in our DFT code, 2 runs (54 atoms): 272 to 438 s each on 8 vCPUs (Intel Xeon).", "HSE06 relaxation, with a search for lower states, in our DFT code, 9 runs (54 atoms): 98 to 362 s each on 8 vCPUs (AMD EPYC, Intel Xeon).", "HSE06 band edges of the host in our DFT code (2 atoms): 11 s on 16 vCPUs (Intel Xeon).", "DD-RSH-CAM single point, with a search for lower states, in our DFT code, 2 runs (54 atoms): 143 to 340 s each on 8 vCPUs (Intel Xeon).", "DD-RSH-CAM relaxation, with a search for lower states, in our DFT code, 8 runs (54 atoms): 149 to 585 s each on 8 vCPUs (AMD EPYC, Intel Xeon).", "DD-RSH-CAM band edges of the host in our DFT code (2 atoms): 15 s on 16 vCPUs (Intel Xeon).", "HSE06 single point of a reference in our DFT code, 2 runs (2 to 4 atoms): 16 to 23 s each on 8 vCPUs (AMD EPYC).", "r²SCAN single point, with a search for lower states, in our DFT code, 6 runs (54 atoms): 25 to 58 s each on 8 vCPUs (AMD EPYC).", "r²SCAN single point of a reference in our DFT code, 2 runs (2 to 4 atoms): 4 s each on 8 vCPUs (AMD EPYC).", "G₀W₀ of the host in our DFT code (2 atoms): 15 s on 16 vCPUs (Intel Xeon).", "G₀W₀ of a doped supercell in our DFT code, 3 runs (54 atoms): 50 to 60 s each on 16 vCPUs (AMD EPYC)."]}